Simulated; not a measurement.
{"formula": "HfPd5Si", "space_group": "P4/mmm", "property": "band gap", "method": {"name": "HSE06, without phonons or spin–orbit coupling", "program": "dft", "known_error": "In our tests HSE06 closed several narrow gaps, of up to 0.3 eV, and an optical one of 0.75 eV. A zero can also be false where the real crystal has a lower symmetry."}, "values": {"band_gap_eV": 0.0}, "structure": {"cell": {"a": 3.98, "c": 6.868}, "sites": [["Hf", "1a", 0, 0, 0], ["Pd", "1c", 0.5, 0.5, 0], ["Pd", "4i", 0, 0.5, 0.2904], ["Si", "1d", 0.5, 0.5, 0.5]], "relaxed_in": "r²SCAN", "starting_structure": "a calculated one from the Alexandria database"}, "ground_state": {"method": "r²SCAN", "program": "dft", "energy_above_hull_meV_per_atom": 0, "band_gap_eV": 0.0, "band_gap_with_spin_orbit_eV": 0.0, "magnetic_order": "none"}, "run_times": {"this_property": ["HSE06 single point with band energies (7 atoms, 128 k-points, bands at 2 k-points): 48 s on 16 vCPUs (AMD EPYC)."]}}